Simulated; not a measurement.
{"formula": "CaLa2Mg5", "space_group": "I4/mmm", "property": "plasma frequency and Fermi velocity", "method": {"name": "r²SCAN", "program": "Our DFT code and BoltzTraP2 26.3.1", "known_error": "In our tests on 28 metals, its plasma frequencies missed the measured ones by 13% in the median and were mostly too high, most of all in the magnets Fe and FeSn, at 1.7 and 2.6 times the measured."}, "notes": ["BoltzTraP2 interpolated the bands from 625 irreducible k-points. The sums over the Fermi surface are at 300 K, without spin–orbit coupling. The plasma frequency is Drude's, unscreened. All electrons are taken to have one mean free path λ, which isn't calculated. Correlations that make electrons heavier are left out.", "These are the figures of the magnetic order that is given, and can change much with that order."], "caution": "The crystal's structure or ground state is in some doubt; see the notes after the results.", "values": {"plasma_frequency_eV": 3.03, "rms_fermi_velocity_1e5_m_per_s": 3.58, "resistivity_times_mean_free_path_1e-16_ohm_m2": 21.2, "lowest_plasma_frequency_eV": 2.5, "highest_plasma_frequency_eV": 3.27, "resistivity_times_mean_free_path_along_best_axis_1e-16_ohm_m2": 18.7, "resistivity_times_mean_free_path_along_worst_axis_1e-16_ohm_m2": 28.7, "spin_polarisation_of_current_percent": -4}, "structure": {"cell": {"a": 5.189, "c": 17.169}, "sites": [["Ca", "2a", 0, 0, 0], ["La", "4e", 0, 0, 0.2609], ["Mg", "2b", 0, 0, 0.5], ["Mg", "8g", 0, 0.5, 0.1133]], "relaxed_in": "r²SCAN", "starting_structure": "a calculated one from the Alexandria database"}, "ground_state": {"method": "r²SCAN", "program": "our DFT code", "energy_above_hull_meV_per_atom": 63, "magnetic_order": "ferromagnetic", "kind_of_order_is_decided_in_this_method": false}, "repeats": [{"of": "a sum over the Fermi surface", "report": ["Fermi surface at 300 K, on the structure that our DFT code relaxed, by BoltzTraP2 on VASP's bands in r²SCAN without spin–orbit coupling.", "The plasma frequency is 3.26 eV in the ab plane and 2.50 along c, with a root mean square of 3.03. The root-mean-square velocity is 3.58 × 10⁵ m/s.", "With one mean free path for all electrons, the resistivity times that path is 18.8 × 10⁻¹⁶ Ω m² in the ab plane and 28.7 along c, with a harmonic mean of 21.2.", "The mean plasma frequency is 2.11 eV for the majority spin and 2.18 eV for the minority spin, which add in squares. In this sum the two have 0.42 and 0.37 states per eV and atom, with root-mean-square velocities of 3.43 and 3.75 × 10⁵ m/s. With one relaxation time, the current's spin polarisation is 3%, in favour of the minority spin.", "Each run chooses its own uniform k-mesh, which here has 7,776 points, so part of any difference from another run may be the mesh's."], "run_times": {"this_calculation": ["BoltzTraP2, band interpolation and Boltzmann transport, 4 runs (8 atoms): from 5 s (12 bands, 46 irreducible k-points) to 8 s (11 bands, 244 irreducible k-points) on 4 vCPUs (AMD EPYC), summing to 26 s."]}}], "notes_on_the_results": {"notes": ["The plasma frequency is 3.27 eV in the ab plane and 2.50 along c, with a root mean square of 3.03.", "The resistivity times λ is 18.7 × 10⁻¹⁶ Ω m² in the ab plane and 28.7 along c, with a harmonic mean of 21.2.", "The mean plasma frequency is 2.11 eV for the majority spin and 2.18 eV for the minority spin, which add in squares. In these sums the two spins have 0.41 and 0.38 states per eV and atom, with root-mean-square velocities of 3.44 and 3.73 × 10⁵ m/s. With one relaxation time, the current's spin polarisation is 4%, in favour of the minority spin.", "The remaining notes are on the crystal's structure and ground state.", "The magnetic order is undecided, since the lowest states are too close to rank with confidence. DFT often gives a metal weak moments that the real one lacks, so this one's may not be real."]}, "run_times": {"this_property": ["Our DFT code, r²SCAN single point with band energies, 7 runs (8 atoms, 392 k-points, spin-polarised): from 11 s (bands at 46 k-points) to 30 s (bands at 625 k-points) on 16 vCPUs (AMD EPYC), summing to 2.6 min.", "BoltzTraP2, band interpolation and Boltzmann transport, 4 runs (8 atoms): from 5 s (11 bands, 46 irreducible k-points) to 9 s (14 bands, 625 irreducible k-points) on 4 vCPUs (AMD EPYC), summing to 26 s.", "Together these used 43 vCPU-minutes."]}}